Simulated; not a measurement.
{"material": "Hf0.5Zr0.5O2, stress-free", "series": ["Fluorite oxides, in a cell of 32 formula units, stress-free: the host changes"], "method": "Plane-wave PAW DFT in our DFT code, with static nuclei, in a neutral periodic cell of 32 formula units, Hf16Zr16O64. Structures were searched with the learned potential PET-MAD, which also proposed the steps, and relaxed on r²SCAN+rVV10's forces at the k-point (¼, ¼, ¼). Values in r²SCAN, PBEsol and LDA are each relaxed again in that functional, on its own lattice, and HSE06's are single points on the r²SCAN+rVV10 structures. Energies, gaps and charges are taken on four k-points that include Γ, after a search for lower electronic states, which also tries spin in the main method, and in the others if the gap is narrow. A gap is between the last filled and the first empty level there, a defect's included. The smooth cutoff is centred at 570 eV, or 510 eV in HSE06. The cell's edges are free and its angles held. The polar phase's long axis is a, its polar and spacer layers alternate along b, and its polar axis is c. Space groups are those of the pure oxides. The starting state was tested for a plateau by relaxing its atoms further, towards 0.001 eV/Å, and then its cell if they moved, and any fall of over 0.5 meV per formula unit was kept. The reversed states and any minimum on a route weren't tested so. The cations are in one fixed quasi-random arrangement. Coordinations are Hoppe's effective ones, with their weighted bond lengths. Uniform reversal is a climbing elastic band on which the rows of anions along c are held in step, as is the ions' net shift along a and b. The atoms are otherwise free. A barrier is its top over the starting state. That top wasn't tested for a second unstable direction, so a lower way may lie beside it. The polarisation is half the charge that a reversal moves along c, by Berry phases. Those phases, and the images' and the reversed state's energies, are at (¼, ¼, ¼). The steepest slope is the field along c at which the band's own path would run downhill throughout. Nothing is relaxed in a field, so it only estimates the intrinsic coercive field. Real films switch by nuclei and moving walls, at lower fields. The free path holds no atoms, and its barrier depends on the cell's size. It was searched with PET-MAD, on which its way between the saddles rests. The other methods have only the saddle that is highest in the main one.", "known_errors": ["The checks against measurements give mean differences, for r²SCAN+rVV10 unless another method is named. Our marks were set beforehand. A value's is in brackets, and changes between compositions or stresses have to be within 50% of their size, with 80% going the right way.", "The polarisation by the tetragonal route, against spontaneous ones inferred from Y-doped HfO2 films: 12% off on 3 values (mark 20%). This met our marks.", "That polarisation, against √3 times the remanent one of (111) HfO2 films with Ce, Y or Zr: 2.1 times as large on 5 values (mark 20%); the changes are 46% off; 2 of 2 go the right way. This missed our marks. A remanent value counts only the part of a film that is polar and switches.", "The steepest slope of a uniform reversal's energy against its polarisation, on the route where it's least, against the coercive fields along c of (111) HfO2 films with Ce, Y or Zr: 7.7 times as large on 5 values (mark 50%). This missed our marks. Films switch by nuclei and moving walls.", "Barriers have no measured values. Other dopants weren't checked, nor the effects of vacancies or strain.", "VASP's r²SCAN+rVV10 differs by 4% on 22 barriers (of 74 meV per formula unit on average).", "In undoped crystals, on 24 barriers (of 106 meV per formula unit on average), the differences from the RPA are 5% for r²SCAN+rVV10, 7% for r²SCAN, 5% for PBEsol, 9% for LDA and 12% for HSE06.", "The free path is searched twice, the second time harder, and the lower sound one is kept. ", "Our DFT code warns that the Berry phases' mesh is coarse, but 2×2×4 k-points changed 15 polarisations by 0.3% at most.", "Another quasi-random arrangement of the dopants changed 48 uniform barriers by 11% on average, and 37 meV per formula unit at most."], "starting_state": {"r²SCAN+rVV10": {"a_b_c_A": [5.25, 5.04, 5.063], "volume_per_cation_site_A3": 33.49, "by_element": {"Hf": {"coordination": 6.8, "bond_A": 2.133, "bader_charge_e": 2.73}, "Zr": {"coordination": 6.8, "bond_A": 2.145, "bader_charge_e": 2.69}, "O": {"coordination": 3.4, "bond_A": 2.138, "bader_charge_e": -1.36}}, "mean_anion_shifts_from_fluorite_A": {"tetragonal_along_a": 0.354, "polar_along_c": 0.287, "antipolar_along_c": 0.283}}, "gap_eV": {"r²SCAN+rVV10": 4.58, "HSE06": 5.72}}, "uniform_reversal": {"by the tetragonal structure": {"motion": "The threefold oxygens go back through their fluorite sites, and the same layers end polar.", "barrier_meV_per_formula_unit": {"r²SCAN+rVV10": 62.2, "r²SCAN": 61.1, "PBEsol": 59.2, "LDA": 56.9, "HSE06": 59.4}, "polarisation_uC_per_cm2": {"r²SCAN+rVV10": 53.8, "r²SCAN": 52.0, "PBEsol": 54.5, "LDA": 56.7}, "steepest_slope_as_a_field_there_and_back_MV_per_cm": {"r²SCAN+rVV10": [14.9, 15.0], "r²SCAN": [14.2, 14.3], "PBEsol": [14.3, 14.3], "LDA": [14.8, 14.7]}, "reversed_state's_energy_meV_per_formula_unit": {"r²SCAN+rVV10": 0.0, "r²SCAN": 0.0, "PBEsol": -0.1, "LDA": -0.1}, "r²SCAN+rVV10": {"tetragonal_minimum": "yes", "anions'_mean_travel_against_the_cations_A": 0.574, "effective_charge_of_an_anion_over_that_travel_e": -1.96, "images": {"charge_switched_uC_per_cm2": [0.0, 7.2, 14.2, 21.6, 32.3, 40.0, 54.0, 75.2, 86.0, 93.5, 100.4, 107.6], "energy_meV_per_formula_unit": [0.0, 8.5, 28.2, 49.7, 62.2, 59.2, 53.8, 59.1, 62.1, 49.9, 28.1, 8.5, 0.0], "largest_force_left_eV_per_A": 0.03}}, "top": {"r²SCAN+rVV10": {"a_b_c_A": [5.218, 5.069, 5.074], "volume_per_cation_site_A3": 33.55, "by_element": {"Hf": {"coordination": 6.3, "bond_A": 2.124, "bader_charge_e": 2.74}, "Zr": {"coordination": 6.4, "bond_A": 2.139, "bader_charge_e": 2.7}, "O": {"coordination": 3.2, "bond_A": 2.131, "bader_charge_e": -1.36}}, "mean_anion_shifts_from_fluorite_A": {"tetragonal_along_a": 0.296, "polar_along_c": 0.106, "antipolar_along_c": 0.071}}, "gap_eV": {"r²SCAN+rVV10": 4.86, "HSE06": 6.01}}}, "with the layers changing roles": {"motion": "The spacer layers turn polar as the polar ones turn into spacers. Halfway is the Pbcn structure, or the tetragonal one where the antipolar shift vanishes.", "barrier_meV_per_formula_unit": {"r²SCAN+rVV10": 98.3, "r²SCAN": 70.1, "PBEsol": 97.3, "LDA": 144.7, "HSE06": 54.3}, "HSE06_along_the_band": {"about": "The r²SCAN+rVV10 top is image 8, where the start is 0. HSE06 was run on each inner image whose r²SCAN+rVV10 energy over the start is positive and exceeds 80% of HSE06's at that top, and its highest counts as its top. Its own path wasn't relaxed.", "energy_by_image_meV_per_formula_unit": {"2": 35.6, "3": 54.3, "4": 50.0, "5": 32.4, "6": 18.4, "7": 32.4, "8": 50.0, "9": 54.3, "10": 36.0}}, "another_way": "In r²SCAN+rVV10 this band keeps an antipolar shift halfway, as the Pbcn structure does. A second band to the same state, begun by the tetragonal structure, has a barrier of 62.1 meV per formula unit. So this route's other values aren't for the lowest way to that state.", "polarisation_uC_per_cm2": {"r²SCAN+rVV10": 53.8, "r²SCAN": 52.0, "PBEsol": 54.5, "LDA": 56.6}, "steepest_slope_as_a_field_there_and_back_MV_per_cm": {"r²SCAN+rVV10": [17.2, 17.3], "r²SCAN": [14.0, 13.8], "PBEsol": [16.8, 16.9], "LDA": [21.7, 21.8]}, "reversed_state's_energy_meV_per_formula_unit": {"r²SCAN+rVV10": -0.1, "r²SCAN": -0.1, "PBEsol": -0.1, "LDA": -0.1}, "antipolar_shift_near_halfway_A": {"r²SCAN+rVV10": 0.39, "r²SCAN": 0.4, "PBEsol": 0.39, "LDA": 0.37}, "r²SCAN+rVV10": {"anions'_mean_travel_against_the_cations_A": 0.574, "effective_charge_of_an_anion_over_that_travel_e": -1.96, "images": {"charge_switched_uC_per_cm2": [0.0, 10.8, 22.5, 33.3, 42.9, 49.7, 53.8, 58.0, 64.9, 74.4, 85.0, 96.8, 107.6], "energy_meV_per_formula_unit": [0.0, 15.8, 55.4, 88.0, 98.3, 93.2, 89.0, 93.2, 98.5, 88.3, 56.0, 16.0, -0.1], "largest_force_left_eV_per_A": 0.03}}, "top": {"r²SCAN+rVV10": {"a_b_c_A": [5.545, 5.016, 5.144], "volume_per_cation_site_A3": 35.76, "by_element": {"Hf": {"coordination": 5.8, "bond_A": 2.083, "bader_charge_e": 2.74}, "Zr": {"coordination": 5.7, "bond_A": 2.097, "bader_charge_e": 2.7}, "O": {"coordination": 2.9, "bond_A": 2.09, "bader_charge_e": -1.36}}, "mean_anion_shifts_from_fluorite_A": {"tetragonal_along_a": 0.492, "polar_along_c": -0.068, "antipolar_along_c": 0.313}}, "gap_eV": {"r²SCAN+rVV10": 5.22, "HSE06": 6.38}}}, "across the cation planes": {"motion": "The threefold oxygens go on through a plane of cations, by the Pbcm structure. That moves charge the opposite way to the other two routes.", "barrier_meV_per_formula_unit": {"r²SCAN+rVV10": 148.2, "r²SCAN": 161.8, "PBEsol": 152.4, "LDA": 148.3, "HSE06": 181.5}, "polarisation_uC_per_cm2": {"r²SCAN+rVV10": 67.3, "r²SCAN": 68.5, "PBEsol": 67.0, "LDA": 66.7}, "steepest_slope_as_a_field_there_and_back_MV_per_cm": {"r²SCAN+rVV10": [15.5, 15.6], "r²SCAN": [16.5, 16.4], "PBEsol": [16.1, 16.1], "LDA": [16.1, 16.1]}, "reversed_state's_energy_meV_per_formula_unit": {"r²SCAN+rVV10": 0.0, "r²SCAN": 0.0, "PBEsol": 0.0, "LDA": 0.0}, "r²SCAN+rVV10": {"anions'_mean_travel_against_the_cations_A": 0.692, "effective_charge_of_an_anion_over_that_travel_e": -2.03, "images": {"charge_switched_uC_per_cm2": [0.0, 8.2, 18.8, 33.0, 49.7, 67.3, 85.0, 101.8, 115.8, 126.5, 134.6], "energy_meV_per_formula_unit": [0.0, 8.9, 37.3, 82.9, 128.8, 148.0, 128.7, 82.4, 37.1, 8.8, 0.0], "largest_force_left_eV_per_A": 0.04}}, "top": {"r²SCAN+rVV10": {"a_b_c_A": [5.281, 4.993, 4.952], "volume_per_cation_site_A3": 32.64, "by_element": {"Hf": {"coordination": 6.1, "bond_A": 2.111, "bader_charge_e": 2.72}, "Zr": {"coordination": 6.1, "bond_A": 2.126, "bader_charge_e": 2.68}, "O": {"coordination": 3.0, "bond_A": 2.105, "bader_charge_e": -1.35}}, "mean_anion_shifts_from_fluorite_A": {"tetragonal_along_a": 0.37, "polar_along_c": 0.619, "antipolar_along_c": 0.619}}, "gap_eV": {"r²SCAN+rVV10": 4.68, "HSE06": 5.69}}}}, "easiest_uniform_route": {"r²SCAN+rVV10": "with the layers changing roles or by the tetragonal structure (within 2 meV)", "note": "r²SCAN+rVV10 counts the second band with the layers changing roles. The other methods have only the first bands."}, "lowest_free_path_found": {"search": "PET-MAD relaxed 14 paths, towards 3 reversed states. The one that was kept, by its r²SCAN+rVV10 top, began as the route across the cation planes, taken by single rows of oxygen. It has 5 high summits in PET-MAD, of which r²SCAN+rVV10 refined 2. No path began from the second, lower band with the layers changing roles, which might have led to a lower one.", "barrier_meV_per_formula_unit": {"r²SCAN+rVV10": 56.8, "r²SCAN": 61.4, "PBEsol": 56.3, "LDA": 55.9}, "PET-MAD": {"deepest_well_on_the_way_under_both_polar_states_meV_per_formula_unit": 14}, "r²SCAN+rVV10": {"barrier_eV_per_cell": 1.82, "barrier_over_the_lowest_uniform_one": 0.91, "rows_of_oxygen_at_the_top": {"under a fifth of the way": 5, "on their way": 3, "over four fifths of the way": 0}}, "top": {"r²SCAN+rVV10": {"a_b_c_A": [5.246, 5.011, 5.054], "volume_per_cation_site_A3": 33.22, "by_element": {"Hf": {"coordination": 6.7, "bond_A": 2.129, "bader_charge_e": 2.73}, "Zr": {"coordination": 6.7, "bond_A": 2.144, "bader_charge_e": 2.69}, "O": {"coordination": 3.4, "bond_A": 2.133, "bader_charge_e": -1.35}}, "mean_anion_shifts_from_fluorite_A": {"tetragonal_along_a": 0.355, "polar_along_c": 0.448, "antipolar_along_c": 0.449}}, "gap_eV": {"r²SCAN+rVV10": 4.61, "HSE06": 5.73}}}, "r²SCAN+rVV10_structure_at_the_top_by_the_tetragonal_structure": {"cell_A": [[10.435, 0.0, 0.0], [0.0, 10.138, 0.0], [0.0, 0.0, 10.149]], "fractional_positions": {"Hf": "0.0052 0.0022 0.0118; 0.0055 0.0028 0.5114; 0.9937 0.2470 0.7602; 0.0066 0.5041 0.5113; 0.9941 0.7477 0.2616; 0.2554 0.2480 0.5117; 0.2560 0.7480 0.5118; 0.4945 0.2487 0.2618; 0.4935 0.2489 0.7621; 0.5057 0.5026 0.0116; 0.5056 0.5034 0.5113; 0.4946 0.7473 0.2609; 0.7438 0.0031 0.7611; 0.7558 0.2470 0.0108; 0.7540 0.2480 0.5115; 0.7557 0.7480 0.0110", "Zr": "0.9942 0.2483 0.2633; 0.0037 0.5008 0.0122; 0.9948 0.7483 0.7622; 0.2455 0.0014 0.2628; 0.2444 0.0032 0.7621; 0.2535 0.2484 0.0127; 0.2461 0.5017 0.2631; 0.2450 0.5021 0.7626; 0.2532 0.7480 0.0131; 0.5057 0.0031 0.0122; 0.5046 0.0030 0.5119; 0.4947 0.7486 0.7631; 0.7457 0.0021 0.2620; 0.7446 0.5027 0.2620; 0.7446 0.5009 0.7620; 0.7550 0.7484 0.5124", "O": "0.1475 0.1287 0.1391; 0.1026 0.1322 0.3908; 0.1471 0.1339 0.6397; 0.1003 0.1312 0.8892; 0.0925 0.3837 0.1538; 0.1578 0.3866 0.4061; 0.0881 0.3875 0.6552; 0.1577 0.3854 0.9041; 0.1473 0.6304 0.1413; 0.1027 0.6337 0.3903; 0.1486 0.6324 0.6388; 0.1018 0.6308 0.8902; 0.0914 0.8838 0.1532; 0.1590 0.8869 0.4064; 0.0902 0.8875 0.6540; 0.1572 0.8862 0.9041; 0.3986 0.1177 0.1419; 0.3523 0.1197 0.3908; 0.3975 0.1196 0.6406; 0.3522 0.1207 0.8902; 0.3419 0.3626 0.1547; 0.4081 0.3653 0.4037; 0.3396 0.3630 0.6538; 0.4084 0.3668 0.9026; 0.3987 0.6165 0.1413; 0.3531 0.6190 0.3913; 0.3983 0.6183 0.6401; 0.3524 0.6193 0.8915; 0.3420 0.8619 0.1559; 0.4089 0.8636 0.4038; 0.3408 0.8646 0.6534; 0.4072 0.8662 0.9040; 0.6484 0.1338 0.1402; 0.6021 0.1340 0.3903; 0.6478 0.1329 0.6403; 0.6025 0.1326 0.8890; 0.5900 0.3874 0.1550; 0.6581 0.3871 0.4055; 0.5888 0.3863 0.6540; 0.6580 0.3855 0.9057; 0.6478 0.6335 0.1397; 0.6018 0.6323 0.3894; 0.6476 0.6309 0.6394; 0.6024 0.6317 0.8910; 0.5911 0.8865 0.1553; 0.6589 0.8872 0.4052; 0.5916 0.8872 0.6552; 0.6591 0.8857 0.9038; 0.8982 0.1181 0.1400; 0.8524 0.1198 0.3915; 0.8975 0.1157 0.6410; 0.8515 0.1161 0.8909; 0.8412 0.3648 0.1522; 0.9074 0.3662 0.4050; 0.8389 0.3597 0.6559; 0.9080 0.3618 0.9035; 0.8977 0.6191 0.1406; 0.8537 0.6199 0.3902; 0.8983 0.6162 0.6405; 0.8515 0.6175 0.8911; 0.8412 0.8633 0.1535; 0.9093 0.8667 0.4019; 0.8406 0.8638 0.6549; 0.9087 0.8629 0.9059"}}, "run_times": ["tighter r²SCAN+rVV10 relaxations of the phases in our DFT code, 5 runs (96 atoms): 59 to 125 s each on 8 vCPUs (Intel Xeon).", "one route's r²SCAN+rVV10 relaxations and elastic bands in our DFT code, with starts and steps from PET-MAD, 3 runs (96 atoms): 644 to 817 s each on 4 vCPUs (AMD EPYC).", "a search for paths with PET-MAD, and its r²SCAN+rVV10 saddles in our DFT code (96 atoms): 848 s on 8 vCPUs (AMD EPYC).", "a search for paths with PET-MAD, and its r²SCAN+rVV10 saddles in our DFT code (96 atoms): 1,116 s on 16 vCPUs (AMD EPYC).", "r²SCAN+rVV10 single points in our DFT code, with a search for lower electronic states and Bader charges (96 atoms): 1,199 s on 8 vCPUs (AMD EPYC).", "the phases, bands and saddle relaxed again in r²SCAN, in our DFT code, with steps from PET-MAD (96 atoms): 2,219 s on 4 vCPUs (AMD EPYC).", "tighter r²SCAN relaxations of the phases in our DFT code (96 atoms): 290 s on 8 vCPUs (AMD EPYC).", "r²SCAN single points in our DFT code, with a search for lower electronic states (96 atoms): 536 s on 8 vCPUs (AMD EPYC).", "the phases, bands and saddle relaxed again in PBEsol, in our DFT code, with steps from PET-MAD (96 atoms): 1,207 s on 4 vCPUs (AMD EPYC).", "tighter PBEsol relaxations of the phases in our DFT code (96 atoms): 239 s on 8 vCPUs (AMD EPYC).", "PBEsol single points in our DFT code, with a search for lower electronic states (96 atoms): 128 s on 8 vCPUs (AMD EPYC).", "the phases, bands and saddle relaxed again in LDA, in our DFT code, with steps from PET-MAD (96 atoms): 1,485 s on 4 vCPUs (AMD EPYC).", "tighter LDA relaxations of the phases in our DFT code (96 atoms): 204 s on 8 vCPUs (AMD EPYC).", "LDA single points in our DFT code, with a search for lower electronic states (96 atoms): 121 s on 8 vCPUs (AMD EPYC).", "HSE06 single points in our DFT code, with a search for lower electronic states (96 atoms): 95 s on one H200.", "r²SCAN+rVV10 single points in our DFT code, with a search for lower electronic states and Berry phases (96 atoms): 1,318 s on 8 vCPUs (AMD EPYC).", "r²SCAN single points in our DFT code, with a search for lower electronic states and Berry phases (96 atoms): 1,307 s on 8 vCPUs (AMD EPYC).", "PBEsol single points in our DFT code, with a search for lower electronic states and Berry phases (96 atoms): 331 s on 8 vCPUs (AMD EPYC).", "LDA single points in our DFT code, with a search for lower electronic states and Berry phases (96 atoms): 330 s on 8 vCPUs (AMD EPYC).", "one route's r²SCAN+rVV10 relaxations and elastic bands in our DFT code, with starts and steps from PET-MAD (96 atoms): 1,476 s on 8 vCPUs (Intel Xeon).", "r²SCAN+rVV10 single points in our DFT code, with a search for lower electronic states (96 atoms): 97 s on 16 vCPUs (AMD EPYC).", "HSE06 single points in our DFT code, with a search for lower electronic states (96 atoms): 77 s on one H100."]}